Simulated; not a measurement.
{"material": "amorphous Cu₅₅Ta₄₅", "family": "amorphous metals", "design": {"base": "Cu", "second": "Ta", "second_percent": 45, "third": null, "third_percent": 0, "fourth": null, "fourth_percent": 0}, "nominal_atomic_percent": {"Cu": 55.0, "Ta": 45.0}, "method": "One cell of this glass, which learned potentials quenched from the melt and DFT then relaxed. One cell's values scatter about the glass's. So fast a quench leaves more disorder than a real glass has, and the composition may really crystallise or unmix. VASP then calculated the cells in r²SCAN at one k-point, without spin. A cell counts as relaxed if no force is over 0.15 eV/Å. A learned potential proposes how the ions follow a strain, and directions in which it slides are pinned. That can leave one cell's modulus a fifth too high. The moduli are Voigt's averages, an upper bound. Neighbours are counted within the mean of their solid-angle shells, and their means are over the atoms. The mean bond length averages each kind of bond's median. The formation energy is from the elements' crystals and molecules, whose runs had their own cutoff and k-meshes, with no correction.", "check_against_measurements": {"summary": "Against measurements on amorphous metals, this method's mean error, and its root-mean-square error in a change, were: density 3% high and 9% (31 cases); Young's modulus 9% low and 17% (58 cases, and 2 with no value). Over amorphous materials of all sorts, they were 1% high and 2% for 50 bond lengths, and 1% high and 13% for 53 coordination numbers. No formation energy or thermal conductivity was compared. Magnetisations were compared almost only for alloys rich in Fe, Co and Ni. The spins start parallel, so a dilute alloy can keep a moment here and really be no ferromagnet, as Co₄₅Y₅₅ did, with 0.12 T.", "properties": {"density": {"bar": "missed, with an error in a change of 9%, against a bar of 5.5% and 80% for predicting no change", "least_change_taken_as_resolved": "10%"}, "Young's modulus": {"bar": "missed, with an error in a change of 17% (20% among films), against a bar of 11% and 81% for predicting no change", "least_change_taken_as_resolved": "22%"}}}, "caution": "Some of these results are doubtful; see the notes after them.", "atoms_in_the_cell": {"Cu": 55, "Ta": 45}, "density_g_per_cm3": 13.12, "mean_coordination": 12.36, "mean_bond_length_angstrom": 2.757, "formation_energy_ev_per_atom": 0.167, "failures": ["It gave no elastic constants. They came out unstable, which this method's noise can cause."], "structure_from_the_learned_potential": {"cubic_cell_side_angstrom": 11.383, "positions_angstrom": {"Cu": [[4.948, 7.116, 9.987], [0.048, 5.682, 2.421], [6.689, 11.204, 8.532], [4.723, 6.287, 3.132], [2.263, 5.478, 3.316], [1.752, 9.409, 4.834], [8.595, 3.563, 3.072], [3.901, 7.186, 7.8], [10.356, 8.261, 6.989], [8.586, 1.243, 7.606], [2.443, 2.382, 3.98], [9.063, 7.654, 9.217], [0.622, 2.422, 11.325], [4.889, 9.31, 8.674], [2.305, 4.313, 5.547], [4.754, 5.241, 6.556], [1.049, 5.205, 0.148], [0.815, 0.534, 4.447], [1.845, 5.917, 7.36], [1.542, 3.652, 1.879], [6.178, 9.539, 6.556], [6.487, 1.461, 6.526], [3.879, 4.085, 2.013], [6.362, 9.794, 4.174], [5.127, 0.334, 4.809], [9.897, 10.705, 7.242], [3.237, 4.029, 11.14], [6.28, 4.008, 2.519], [5.537, 7.556, 5.313], [8.202, 2.232, 1.074], [9.528, 3.284, 8.111], [8.181, 9.189, 7.649], [3.197, 4.0, 8.058], [1.539, 8.395, 7.225], [4.313, 4.296, 4.332], [4.665, 2.046, 3.102], [2.833, 11.301, 3.302], [0.731, 10.815, 6.656], [4.185, 2.442, 6.006], [3.779, 9.222, 6.325], [10.622, 1.391, 6.1], [8.934, 10.973, 9.486], [1.396, 7.856, 2.974], [8.177, 5.707, 2.152], [6.239, 3.058, 4.822], [9.594, 5.498, 4.208], [9.792, 3.174, 10.597], [2.901, 0.089, 5.674], [10.446, 3.435, 1.545], [5.431, 5.594, 0.818], [7.47, 4.284, 0.231], [7.032, 9.106, 9.816], [0.611, 1.416, 2.165], [4.713, 11.347, 7.188], [2.712, 5.912, 9.713]], "Ta": [[9.901, 7.768, 2.566], [9.962, 5.922, 0.139], [7.027, 5.503, 4.887], [9.806, 1.088, 3.475], [4.334, 11.189, 10.558], [4.995, 2.062, 8.639], [9.16, 5.88, 6.835], [5.211, 10.973, 2.08], [9.47, 9.192, 0.07], [3.991, 8.808, 3.499], [0.06, 10.236, 2.206], [7.127, 1.294, 3.15], [2.952, 1.402, 1.159], [8.798, 3.045, 5.508], [3.004, 6.93, 5.249], [0.074, 6.737, 9.056], [1.735, 1.995, 6.97], [0.182, 6.832, 5.174], [0.007, 3.491, 4.085], [0.583, 4.07, 9.256], [7.175, 11.204, 0.11], [2.485, 10.926, 8.403], [1.17, 11.02, 10.995], [11.299, 9.517, 9.119], [2.591, 1.962, 9.769], [9.981, 0.644, 0.367], [11.146, 1.21, 8.881], [5.473, 4.65, 9.665], [6.652, 6.858, 7.816], [8.462, 5.127, 9.397], [8.317, 8.066, 5.09], [10.502, 9.776, 4.754], [3.131, 6.756, 0.964], [7.504, 2.17, 9.787], [7.399, 6.952, 11.202], [6.772, 7.768, 2.676], [0.577, 7.944, 0.356], [5.429, 2.314, 0.325], [5.296, 8.725, 0.507], [8.142, 11.206, 5.409], [2.655, 8.581, 9.911], [0.004, 4.157, 6.645], [2.796, 9.612, 1.221], [8.458, 10.16, 2.595], [6.896, 3.932, 7.39]]}}, "structure_relaxed_by_dft": {"cubic_cell_side_angstrom": 11.378, "positions_angstrom": {"Cu": [[4.916, 7.048, 9.918], [0.061, 5.647, 2.463], [6.654, 11.184, 8.527], [4.871, 6.31, 3.098], [2.312, 5.575, 3.237], [1.778, 9.406, 4.813], [8.584, 3.566, 3.013], [3.965, 7.172, 7.71], [10.376, 8.337, 6.975], [8.453, 1.25, 7.616], [2.448, 2.288, 4.136], [9.071, 7.707, 9.206], [0.698, 2.413, 11.367], [4.874, 9.294, 8.619], [2.283, 4.344, 5.549], [4.763, 5.155, 6.522], [1.094, 5.111, 0.2], [0.736, 0.513, 4.487], [1.881, 5.934, 7.348], [1.58, 3.623, 1.992], [6.182, 9.583, 6.523], [6.441, 1.371, 6.332], [3.888, 4.146, 1.908], [6.341, 9.923, 4.166], [4.883, 0.33, 4.738], [9.9, 10.776, 7.331], [3.295, 4.029, 11.022], [6.266, 3.956, 2.537], [5.516, 7.567, 5.323], [8.151, 2.124, 1.17], [9.54, 3.233, 8.118], [8.185, 9.177, 7.575], [3.249, 4.028, 8.139], [1.531, 8.399, 7.193], [4.212, 4.35, 4.255], [4.612, 2.135, 3.1], [2.738, 11.278, 3.281], [0.669, 10.769, 6.656], [4.15, 2.505, 6.122], [3.774, 9.245, 6.31], [10.572, 1.427, 6.161], [8.9, 10.91, 9.495], [1.359, 7.885, 2.926], [8.002, 5.784, 2.27], [6.117, 3.175, 4.881], [9.608, 5.419, 4.2], [9.834, 3.163, 10.668], [2.787, 0.092, 5.724], [10.503, 3.356, 1.606], [5.512, 5.595, 0.804], [7.577, 4.272, 0.311], [7.014, 9.05, 9.712], [0.673, 1.369, 2.198], [4.676, 0.022, 7.187], [2.641, 5.942, 9.699]], "Ta": [[9.88, 7.735, 2.513], [9.958, 5.874, 0.205], [7.035, 5.529, 4.936], [9.801, 1.09, 3.466], [4.365, 11.181, 10.489], [5.127, 2.052, 8.731], [9.213, 5.975, 6.814], [5.147, 11.02, 2.039], [9.444, 9.183, 0.103], [4.025, 8.807, 3.444], [0.084, 10.229, 2.197], [7.032, 1.289, 3.33], [2.975, 1.436, 1.149], [8.709, 2.982, 5.466], [2.984, 6.98, 5.224], [0.055, 6.677, 9.053], [1.675, 2.035, 7.019], [0.18, 6.792, 5.195], [0.004, 3.374, 4.156], [0.605, 4.011, 9.239], [7.119, 11.061, 0.096], [2.467, 10.923, 8.386], [1.227, 11.043, 10.968], [11.304, 9.499, 9.153], [2.624, 1.966, 9.706], [9.987, 0.608, 0.374], [11.119, 1.188, 8.984], [5.632, 4.636, 9.656], [6.708, 6.801, 7.768], [8.538, 5.155, 9.41], [8.286, 8.025, 4.984], [10.51, 9.65, 4.705], [3.193, 6.755, 0.917], [7.58, 2.136, 9.906], [7.421, 7.003, 11.204], [6.787, 8.044, 2.528], [0.585, 7.87, 0.295], [5.445, 2.339, 0.357], [5.224, 8.745, 0.345], [8.244, 11.132, 5.452], [2.652, 8.591, 9.853], [11.347, 4.206, 6.639], [2.781, 9.62, 1.206], [8.477, 10.246, 2.608], [6.978, 3.879, 7.409]]}}, "notes_on_the_results": {"known_limit": "This method's moduli of metallic glasses are probably too high for r²SCAN, because DFT's stresses are taken along the ions' moves that a learned potential proposes. "}, "run_times": ["melt and quench on the learned potential PET-MAD-S 1.6 (with VASP's single points, to correct its pressure), 6 runs (100 atoms): 5,059 to 6,144 s each on 4 vCPUs (AMD EPYC).", "r²SCAN relaxation in VASP, 6 runs (100 atoms): 680 to 5,165 s each on 16 vCPUs (AMD EPYC, Intel Xeon).", "r²SCAN elastic constants in VASP, 5 runs (100 atoms): 1,040 to 2,502 s each on 16 vCPUs (AMD EPYC, Intel Xeon).", "r²SCAN elastic constants in VASP, with no result: 3,675 s on 16 vCPUs (Intel Xeon)."]}